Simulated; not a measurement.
{"formula": "Zr2TiIr2In3", "space_group": "Amm2", "property": "Mössbauer parameters", "of": {"nucleus": "193Ir"}, "method": {"name": "r²SCAN", "program": "dft", "known_error": "These runs use's own PAW data, which differ from the ground state's."}, "notes": ["Spin–orbit coupling is left out, which can move the gradients at and beside Ir and In. In our tests it moved some heavy elements' by next to nothing, and Bi's in Bi₂Se₃ by over half."], "structure": {"cell": {"a": 3.2, "b": 12.978, "c": 7.454}, "sites": [["Zr", "4d", 0, 0.2107, 0], ["Ti", "2a", 0, 0, 0.3672], ["Ir", "4e", 0.5, 0.1608, 0.2937], ["In", "2b", 0.5, 0, 0.0264], ["In", "4e", 0.5, 0.1139, 0.6719]], "relaxed_in": "r²SCAN", "starting_structure": "a calculated one from the Open Quantum Materials Database"}, "values": {"sites": {"Ir": {"isomer_shift_mm_per_s": 1.51, "quadrupole_splitting_mm_per_s": 3.39, "Vzz_1e21_V_per_m2": 21.8, "asymmetry": 0.23, "Vzz_axis": "along a"}}}, "ground_state": {"method": "r²SCAN", "program": "dft", "energy_above_hull_meV_per_atom": 22, "magnetic_order": "none"}, "notes_on_the_results": {"notes": ["The parameters are for atoms at rest. Velocities are for the γ ray of 73 keV. The splitting has the sign of eQVzz, for the ground level's tabulated quadrupole moment Q of +751 mb (Stone, IAEA, INDC(NDS)-0833, 2021).", "By Löwdin's projections in the DFT code, Ir's d orbitals hold 8.01 electrons, and dxy + dx²−y² − (dxz + dyz)/2 − dz² is +0.10, with z along the axis of Vzz. These counts move charge from anions to cations, so they compare only between sites with like neighbours, and to about 0.03 electron. A positive imbalance makes Vzz more positive, but uneven p orbitals, which aren't counted, often outweigh it.", "The isomer shift is against Ir metal, from the density at the nucleus by a straight line that is fitted to the measured shifts of 7 sites. So few sites make the known error itself unsure, and five of them are complex ions, which we calculated in salts of our own choice."]}, "run_times": {"this_property": ["r²SCAN single point with electric field gradients (8 atoms, 2,496 k-points): 8.6 min on 4 vCPUs (Intel Xeon).", "r²SCAN single point with electric field gradients on a coarser k-mesh as a check (8 atoms, 1,200 k-points): 91 s on 4 vCPUs (Intel Xeon).", "r²SCAN single point (8 atoms, 600 k-points): 51 s on 4 vCPUs (AMD EPYC).", "Together these used 44 vCPU-minutes."]}}